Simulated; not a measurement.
{"formula": "C13H18N2O7", "space_group": "P1", "property": "band gap", "method": {"name": "HSE06, without phonons or spin–orbit coupling, but for the values that name the coupling", "program": "dft", "known_error": "In our tests on crystals of molecules or rare-gas atoms, HSE06's gap was 2 to 4.6 eV narrower than our G₀W₀'s and 3.8 narrower than one measured band gap, though 0.3 above one edge of absorption."}, "notes": ["Coordinates of k are in the reciprocal axes of the conventional cell."], "structure": {"cell": {"a": 5.86, "b": 6.628, "c": 9.356, "alpha": 77.68, "beta": 81.61, "gamma": 76.28}, "sites": [["C", "1a", 0, 0, 0], ["C", "1a", 0.0121, 0.7643, 0.0312], ["C", "1a", 0.0458, 0.1628, 0.1973], ["C", "1a", 0.1851, 0.0666, 0.0701], ["C", "1a", 0.2592, 0.2488, 0.5036], ["C", "1a", 0.3569, 0.8487, 0.5524], ["C", "1a", 0.4007, 0.054, 0.4651], ["C", "1a", 0.4441, 0.1683, 0.8635], ["C", "1a", 0.4951, 0.4427, 0.3048], ["C", "1a", 0.5394, 0.3495, 0.7715], ["C", "1a", 0.5677, 0.0645, 0.3492], ["C", "1a", 0.8007, 0.2462, 0.1458], ["C", "1a", 0.9702, 0.7878, 0.6463], ["H", "1a", 0.018, 0.057, 0.8809], ["H", "1a", 0.0396, 0.039, 0.2947], ["H", "1a", 0.0413, 0.6616, 0.7348], ["H", "1a", 0.1177, 0.2882, 0.2205], ["H", "1a", 0.1814, 0.6866, 0.9803], ["H", "1a", 0.2294, 0.5738, 0.4445], ["H", "1a", 0.3306, 0.9352, 0.1023], ["H", "1a", 0.35, 0.849, 0.6698], ["H", "1a", 0.4085, 0.4375, 0.6965], ["H", "1a", 0.5017, 0.7212, 0.5232], ["H", "1a", 0.5631, 0.4566, 0.8393], ["H", "1a", 0.6762, 0.9249, 0.3122], ["H", "1a", 0.7047, 0.2938, 0.7081], ["H", "1a", 0.7774, 0.4074, 0.0828], ["H", "1a", 0.8219, 0.746, 0.6105], ["H", "1a", 0.8364, 0.6537, 0.2107], ["H", "1a", 0.8692, 0.7348, 0.9803], ["H", "1a", 0.9112, 0.9373, 0.6851], ["O", "1a", 0.0982, 0.2632, 0.6034], ["O", "1a", 0.1412, 0.8067, 0.5213], ["O", "1a", 0.2797, 0.2328, 0.9699], ["O", "1a", 0.4992, 0.9868, 0.8448], ["O", "1a", 0.5455, 0.6123, 0.2428], ["O", "1a", 0.7719, 0.1042, 0.0605], ["O", "1a", 0.9944, 0.6821, 0.1846], ["N", "1a", 0.321, 0.4306, 0.4181], ["N", "1a", 0.6115, 0.2511, 0.2674]], "relaxed_in": "r²SCAN+rVV10", "starting_structure": "a measured one from the Crystallography Open Database"}, "values": {"band_gap_eV": 4.94, "gap_type": "indirect", "valence_top_at": "zone-boundary point k = (0.5, 0.5, 0)", "conduction_bottom_at": "zone-boundary point k = (0, 0.5, 0)", "least_direct_gap_eV": 5.0, "least_direct_gap_at": "zone-boundary point k = (0.5, 0.5, 0)", "band_gap_with_spin_orbit_eV": 4.94}, "ground_state": {"method": "r²SCAN+rVV10", "program": "dft", "energy_above_hull_meV_per_atom": 207, "band_gap_eV": 3.98, "magnetic_order": "none"}, "notes_on_the_results": {"notes": ["Spin–orbit coupling doesn't change the gap in r²SCAN on this structure, and so is taken not to change HSE06's."]}, "run_times": {"this_property": ["HSE06 single point with band energies (40 atoms, 18 k-points, bands at 7 k-points): 27 s on 16 vCPUs (AMD EPYC).", "r²SCAN single point, 2 runs (40 atoms): 12 s (32 k-points) and 18 s (120 k-points) on 16 vCPUs (AMD EPYC).", "r²SCAN single point with band energies, 2 runs (40 atoms, 32 k-points): 19 s (bands at 70 k-points) and 27 s (bands at 131 k-points) on 16 vCPUs (AMD EPYC).", "r²SCAN+SOC single point with band energies (40 atoms, 32 k-points, with a search for the band edges over many further k-points): 95 s on 16 vCPUs (AMD EPYC).", "Together these used 53 vCPU-minutes.", "Of these, the runs added for a study of the band edges with spin–orbit coupling (methods run: r²SCAN, r²SCAN+SOC) used 46 vCPU-minutes.", "A calculation may also rest on runs that weren't added for it."]}}